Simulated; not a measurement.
{"step": "CCC* → C2* + C*", "face": "RuAl(100)", "about": "Part of a survey of atoms and small clusters of C, B, Si and P, some with N or O, which a precursor or co-reactant might leave in the thermal atomic layer deposition of RuAl on itself. The slab was cut from the crystal at rev-vdW-DF2's lattice (a = 2.993 Å), and is 8.8 Å thick, with its lowest 57% of atoms held and Al outermost. In rev-vdW-DF2 it had the lowest surface energy of 8 endings of 5 low-index faces that aren't polar, each in its smallest cell, at chemical potentials midway between those of the film's equilibria with its two neighbouring solids. In rev-vdW-DF2's tests of this slab with Cl, CO and an adatom, a finer k-mesh than the energies' moved an energy of adsorption by up to 0.02 eV (0.9%), a wider cell (where the site was the same) by 0.02 eV (0.9%), and more held layers by 0.02 eV (1.2%), where the percentages are of those energies' mean size.", "method": "Plane-wave PAW DFT in our DFT code. rev-vdW-DF2 made the structures and vibrations, from starts that learned potentials proposed, and r²SCAN+rVV10, optB88-vdW and RPBE are single points on those structures. optB88-vdW is close kin to rev-vdW-DF2, so their agreement shows little, and RPBE has no dispersion, so it binds large fragments too weakly. A star marks what is adsorbed. Each fragment is alone in its cell on a clean face, where a film that grows is crowded and rough. Energies are electronic, with no zero-point energy unless they say so. The slab is Al48Ru36, with its lowest 48 atoms held, in a cell of 1.07 nm² by 25 Å, with a dipole correction. Its k-mesh is 2×2 shifted for structures and 3×3 for energies, which are extrapolated from a Gaussian smearing of 0.2 eV. Each energy had a search for lower electronic states. rev-vdW-DF2's also tested for a magnet, and the other methods have spin only where it found one. Wavenumbers are with the slab held still, so by the reduced mass the stretch of a bond to one of its atoms is too low, by up to about half where that atom is much the lighter. Reactants and products are each at their lowest found, and apart, from runs that aren't among those timed here. Atoms count as bonded within 1.22 times the sum of their covalent radii plus 0.1 Å, and hollows of different stacking aren't told apart.", "search": "The learned potential PET-MAD began 18 scans and 40 guesses with the bonds half made, and refined the lowest, which it also tried at 24 other places. Another learned potential climbed from 32 copies of the lowest tops. DFT tried 2 of the lowest paths, and a lower one may exist. Moves between sites and conformers are taken to be faster than the step. One calculator jumped between all these structures, which is the likely cause of any warning on its trajectory's energy.", "known_errors": ["Against 15 barriers of small molecules on Ru, Rh, Ir and NiAl, derived from measurements (three are those of functionals that match molecular beams, one of them RPBE), the mean absolute error was 0.41 eV (46% of the mean size) in rev-vdW-DF2, 0.50 (55%) in r²SCAN+rVV10, 0.35 (39%) in optB88-vdW and 0.16 (18%) in RPBE. On average rev-vdW-DF2 put the 7 from the gas 0.56 eV (77%) too low, the 5 splittings on the surface 0.29 eV (31%) too low and the 3 recombinations 0.28 eV (22%) too high. In rev-vdW-DF2, 29 differences between them of over 0.2 eV (0.87 on average) were 58% off, and 86% had the right sign. So rev-vdW-DF2 missed our pass mark (0.2 eV and 25%, with differences under 50% off and 85% right in sign). RPBE met it. Trends between faces are barely tested. No measured case had a halogen, a precursor or a large ligand, or was on Mo or a silicide.", "No measured case had B, Si, P, a bare cluster or a C–C scission, and the error in an energy of formation grows with each atom.", "A random 162 steps were searched again on PET-MAD alone, about three times as hard and from another seed. In rev-vdW-DF2 its top was over 0.1 eV lower (about 14% of a typical barrier) in 24, and that much higher in 11. Only 10 of the lower ones were converged saddles that lead to the products, and those were at most 0.5 eV lower.", "As a test of the program alone, VASP made r²SCAN+rVV10 single points on the same structures for 1099 steps of smaller fragments without spin. Its barriers differed from our DFT code's by a mean 0.004 eV (0.6% of their mean size), and by at most 0.03."], "outcome": "The top is a saddle that was converged on DFT's forces, with a negative curvature along its mode. DFT relaxations from its two sides gave the structures before and after it. Those could stop at 0.05 eV/Å, so either may be a shelf and no true minimum.", "top_above_the_reactants_eV": {"rev-vdW-DF2": 1.34, "r²SCAN+rVV10": 1.28, "optB88-vdW": 1.45, "RPBE": 1.48, "range": "0.20 eV, 14% of their mean size (0.17 eV without RPBE)"}, "reaction_energy_eV": {"rev-vdW-DF2": 0.07, "r²SCAN+rVV10": 0.0, "optB88-vdW": 0.09, "RPBE": 0.09, "range": "0.09 eV, of values near zero (0.09 eV without RPBE)", "signs": "too near zero to tell"}, "rates": {"about": "By transition-state theory, at kT/h over the highest in free energy of the top and the two sides, with no tunnelling, diffusion or count of equivalent paths. Where two fragments meet, a constant is per site, and is to be multiplied by both coverages. The adsorbate's atoms vibrate harmonically on a rigid slab, with imaginary modes and those under 50 cm⁻¹ raised to that, which understates the entropy of what is loosely bound.", "°C": [200, 300, 400], "forward": {"rev-vdW-DF2_zero_point_change_to_the_top_eV": -0.08, "rev-vdW-DF2_prefactor_over_the_top_at_300_°C_per_s": "5.9e+12", "log10_rate_constant_per_s": {"rev-vdW-DF2": [-0.7, 1.7, 3.4], "r²SCAN+rVV10": [-0.1, 2.2, 3.8], "optB88-vdW": [-1.9, 0.7, 2.5], "RPBE": [-2.2, 0.4, 2.3], "range": [2.1, 1.8, 1.5], "range_without_RPBE": [1.8, 1.5, 1.3]}}, "backward": {"rev-vdW-DF2_zero_point_change_to_the_top_eV": -0.04, "rev-vdW-DF2_prefactor_over_the_top_at_300_°C_per_s": "5.1e+12", "log10_rate_constant_per_s": {"rev-vdW-DF2": [-0.4, 1.9, 3.5], "r²SCAN+rVV10": [-0.5, 1.8, 3.4], "optB88-vdW": [-1.5, 1.0, 2.8], "RPBE": [-1.7, 0.8, 2.6], "range": [1.3, 1.1, 0.9], "range_without_RPBE": [1.1, 0.9, 0.7]}}}, "in_rev-vdW-DF2": {"apart": {"CCC*": "C to 2 Al (×3)", "C*": "C to 4 Al and 1 Ru", "C2*": "C to 2 Al (×2)"}, "along_the_path": {"before": {"eV_against_the_top_on_the_structures_mesh": -1.02, "parting_C1–C2_Å": 1.35, "bonded": "C to 2 Al and 1 Ru (×2); C to 2 Al"}, "top": {"eV_against_the_top_on_the_structures_mesh": 0.0, "parting_C1–C2_Å": 1.97, "bonded": "C to 4 Al and 1 Ru; C to 2 Al and 1 Ru (×2)"}, "after": {"eV_against_the_top_on_the_structures_mesh": -1.07, "parting_C1–C2_Å": 3.1, "bonded": "C to 4 Al and 1 Ru; C to 2 Al and 1 Ru (×2)"}}, "at_the_top": {"bonds_to_the_slab_Å": {"C1–Al(s)": [2.11, 2.12, 2.15, 2.28], "C1–Ru(s)": [2.18], "C2–Al(s)": [1.96, 2.15], "C2–Ru(s)": [2.52], "C3–Al(s)": [1.99, 2.15], "C3–Ru(s)": [2.45]}, "own_bonds_Å": {"C2–C3": 1.32}, "bader_charge_e": -3.58, "bader_charges_e": {"C1": -1.77, "C2": -0.81, "C3": -0.99}, "work_function_eV": {"clean": 3.36, "with_it": 3.92}, "d_band_centre_of_the_bonded_atoms_when_clean_eV": -1.24, "largest_move_of_a_slab_atom_Å": 0.22, "wavenumbers_cm-1": "372i 264 289 336 400 409 449 505 1448", "structure_Å": "C1 0.00 0.00 0.74; C2 -1.69 0.91 1.15; C3 -2.05 2.19 1.17; Ru(s) -0.04 -0.03 -1.44; Al(s) -0.20 2.03 0.08; Al(s) -2.07 -0.69 0.09; Al(s) 0.36 -1.98 0.13; Al(s) 1.99 0.36 0.09; Ru(s) -2.42 1.56 -1.17; Al(s) -2.88 3.69 0.15"}}, "run_times": ["a search for a fragment's poses with the learned potential PET-MAD (87 atoms): 253 s on 16 vCPUs (AMD EPYC).", "a search for a step's saddles with the learned potential PET-MAD (87 atoms): 306 s on 16 vCPUs (AMD EPYC).", "rev-vdW-DF2 search for a saddle and its ends in our DFT code, with the learned potential PET-MAD choosing the steps (87 atoms): 664 s on 16 vCPUs (Intel Xeon).", "rev-vdW-DF2 relaxation of a slab in our DFT code (84 atoms): 28 s on 16 vCPUs (AMD EPYC).", "rev-vdW-DF2 single point on a slab in our DFT code, with a search for lower electronic states, 3 runs (84 to 87 atoms): 19 to 244 s each on 16 vCPUs (AMD EPYC).", "r²SCAN+rVV10 single point on a slab in our DFT code, with a search for lower electronic states, 2 runs (84 to 87 atoms): 89 to 253 s each on 16 vCPUs (AMD EPYC, Intel Xeon).", "optB88-vdW single point on a slab in our DFT code, with a search for lower electronic states, 2 runs (84 to 87 atoms): 42 to 46 s each on 16 vCPUs (AMD EPYC).", "RPBE single point on a slab in our DFT code, with a search for lower electronic states, 2 runs (84 to 87 atoms): 21 to 35 s each on 16 vCPUs (AMD EPYC).", "searches for saddles and their ends with a learned potential, and not DFT (87 atoms): 5 s on one shared H100.", "rev-vdW-DF2 force constants of an adsorbate by finite differences in our DFT code (87 atoms): 1,422 s on 16 vCPUs (Intel Xeon)."]}